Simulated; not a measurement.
{"material": "amorphous N₃₈H₃₂Si₃₀ at 2.522 g/cm³", "nominal_atomic_percent": {"H": 32.0, "N": 38.0, "Si": 30.0}, "how_its_cells_were_made": "Learned potentials (NEPs) cooled 6 melts of about 130 atoms (starting temperature 4000 K) at 8.8 to 35 K/ps, at the stated density. Of several coolings of each, the amorphous one of lowest energy was annealed by the learned potential PET-MAD. The amorphous ones were 1 from NEP89 and 5 from the NEP fitted to PBEsol. VASP, in r²SCAN+rVV10 without spin, then relaxed each glass's atoms at 0 K. Springs hindered gas molecules from forming while it was hot. The density is an input. So fast a quench leaves far more dangling bonds than a real film has, and the composition may really crystallise or unmix.", "cell": "Number 2 of 6. One cell's values scatter about the glass's.", "atoms_in_the_cell": {"H": 42, "N": 50, "Si": 39}, "structure": {"method": "A learned potential's quench, last relaxed in r²SCAN+rVV10 by our DFT code.", "cubic_cell_side_angstrom": 10.657, "positions_angstrom": {"H": [[1.11, 1.06, 8.94], [2.98, 6.67, 8.02], [10.09, 3.33, 1.78], [10.28, 5.6, 3.33], [7.13, 3.54, 1.8], [5.21, 5.42, 9.77], [7.81, 1.45, 5.69], [6.05, 4.51, 3.65], [9.11, 9.01, 9.69], [6.1, 2.45, 9.93], [4.43, 2.88, 0.96], [1.24, 9.23, 1.25], [2.51, 3.44, 0.57], [9.73, 4.21, 6.52], [5.15, 5.34, 5.71], [9.02, 3.29, 4.9], [7.31, 3.9, 10.45], [3.56, 8.78, 8.66], [5.18, 5.66, 2.02], [3.69, 2.46, 9.45], [4.33, 6.25, 0.73], [2.16, 3.51, 2.68], [8.93, 10.41, 6.47], [4.27, 3.44, 7.96], [6.13, 3.67, 8.28], [7.11, 3.45, 6.11], [0.13, 4.08, 5.12], [0.4, 7.43, 3.4], [7.15, 1.75, 7.14], [1.85, 4.95, 6.28], [9.2, 7.15, 8.26], [3.37, 9.13, 0.33], [4.16, 5.26, 3.3], [4.12, 9.19, 6.44], [7.65, 5.13, 4.75], [5.33, 2.4, 2.91], [10.17, 6.25, 6.09], [4.67, 3.28, 5.19], [1.08, 6.2, 7.31], [2.24, 3.11, 5.08], [9.39, 10.4, 8.89], [7.3, 8.95, 0.04]], "N": [[0.81, 3.62, 8.31], [0.08, 0.79, 1.44], [4.62, 6.07, 6.18], [8.55, 9.68, 1.53], [6.54, 0.13, 8.93], [4.15, 9.59, 8.81], [6.92, 7.65, 5.15], [2.43, 2.57, 5.94], [10.26, 3.07, 2.75], [1.18, 0.98, 4.15], [1.3, 8.52, 8.36], [3.36, 8.53, 6.24], [3.56, 4.16, 8.06], [1.24, 8.68, 0.39], [2.13, 0.16, 7.1], [5.25, 6.01, 1.08], [3.96, 0.62, 4.37], [9.66, 9.87, 9.72], [3.66, 1.48, 9.72], [2.27, 9.23, 3.22], [1.32, 5.94, 10.06], [8.61, 3.11, 8.35], [1.92, 4.22, 3.36], [6.75, 9.99, 3.8], [7.49, 5.63, 7.29], [1.58, 3.11, 0.33], [9.84, 6.86, 8.98], [6.33, 8.63, 10.64], [1.23, 0.5, 9.78], [8.34, 1.55, 0.07], [8.71, 9.42, 6.39], [10.0, 6.92, 1.17], [4.51, 1.47, 7.27], [9.0, 0.96, 3.62], [2.42, 6.75, 1.93], [5.27, 6.07, 9.0], [7.4, 7.29, 2.29], [9.3, 8.76, 3.68], [2.38, 6.71, 4.59], [0.71, 8.8, 5.58], [5.64, 0.53, 0.9], [9.78, 4.36, 10.5], [10.42, 1.64, 6.6], [7.63, 6.36, 10.19], [3.99, 8.94, 1.1], [4.62, 7.77, 3.7], [2.78, 0.97, 1.7], [5.96, 10.1, 6.31], [6.71, 8.16, 8.0], [9.43, 6.82, 5.71]], "Si": [[4.17, 1.43, 0.74], [9.69, 8.47, 5.36], [6.1, 0.79, 7.36], [1.85, 9.14, 6.82], [4.11, 5.77, 7.79], [0.8, 9.52, 9.66], [9.32, 0.24, 0.62], [5.83, 9.23, 9.02], [8.34, 10.13, 3.26], [8.98, 8.0, 2.15], [1.41, 8.09, 4.19], [4.23, 1.92, 5.59], [3.49, 0.5, 8.27], [6.67, 1.15, 10.31], [1.47, 1.38, 0.61], [8.14, 2.2, 4.48], [3.39, 8.17, 2.46], [6.53, 3.22, 3.13], [7.82, 6.25, 5.66], [6.28, 8.27, 3.43], [9.3, 6.08, 10.42], [2.59, 0.28, 3.37], [3.88, 7.27, 5.22], [7.34, 3.92, 7.48], [8.53, 3.21, 10.07], [2.75, 5.67, 3.26], [10.05, 3.05, 7.39], [0.83, 6.85, 8.59], [1.23, 1.22, 5.95], [1.12, 7.0, 0.82], [5.56, 9.5, 1.39], [10.53, 1.41, 3.07], [0.77, 4.24, 9.94], [2.13, 3.84, 7.19], [5.72, 0.33, 4.78], [6.85, 6.55, 8.59], [0.23, 4.31, 3.69], [7.08, 8.83, 6.41], [6.61, 6.96, 0.79]]}}, "density": {"method": "It's an input.", "g_per_cm3": 2.52}, "pressure": {"method": "The static pressure at that density, in r²SCAN+rVV10 by our DFT code.", "known_error": "It was within 1.5 GPa of VASP's in 19 films. It depends on the quench, and isn't a prediction of a deposited film's stress.", "gpa": 2.7}, "thermal_conductivity": {"method": "Calculated by the harmonic theory of Allen and Feldman, in r²SCAN+rVV10 without spin, by our plane-wave PAW DFT code. That relaxed the cell's atoms again at its volume, to 0.003 eV/Å, and found its force constants by perturbation theory, at 500 eV and the k-point (¼, ¼, ¼). They were interpolated to 4×4×4 wavevectors, with the long-ranged forces of the Born charges. A mode's diffusivity sums its couplings to the others by the heat flux, and we gave that sum's delta function a Gaussian's standard deviation of 1.8 meV, which is four spacings of the lower half of the modes. The modes have Bose–Einstein statistics, and the structure is frozen at every temperature. Anharmonicity, the long free paths of sound waves, any electrons' heat and a film's interfaces are left out.", "known_error": "It failed its check, and can read far too low. For 17 films of silicon nitride, silicon and carbon at room temperature, it gave a median 0.7 of the measured value, and 0.4 to 1.0 for eight in ten. It told them apart no better than one constant does. Hydrogenated silicon came out at a third of the measured value, and a bulk diamond-like carbon at under a tenth. Three carbon films read 0.8 to 1.5 at room temperature, and 0.4 to 0.9 at 100 K.", "at_300_k_w_per_m_k": 0.978, "along_x_y_and_z_at_300_k_w_per_m_k": [1.02, 0.858, 1.06], "by_temperature_w_per_m_k": {"100 K": 0.393, "150 K": 0.602, "200 K": 0.761, "250 K": 0.883, "300 K": 0.978, "400 K": 1.11, "500 K": 1.19, "600 K": 1.25}}, "dielectric_response": {"method": "Perturbation theory in r²SCAN+rVV10 by our DFT code, on a shifted 2×2×2 mesh, with the ions' part from the harmonic modes at Γ. One soft mode can dominate that part in a cell.", "known_error": "These weren't checked against measurements, and defect levels in a quenched cell's gap can inflate them. In 16 cells the electronic constant was a median 7% above that of a method in VASP, and the static one 11%.", "electronic_dielectric_constant": 3.96, "static_dielectric_constant": 7.96, "mean_born_charges_e": {"H": -0.03, "N": -2.29, "Si": 2.96}}, "run_times": ["r²SCAN+rVV10 relaxation, perturbation theory with a field and Allen–Feldman sums in our DFT code (131 atoms): 1,006 s on 16 vCPUs (Intel Xeon)."]}